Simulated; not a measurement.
{"formula": "BaCuRuF7", "space_group": "Cc", "property": "magnetic ground state among collinear orders", "method": {"name": "r²SCAN", "program": "dft", "known_error": "On insulators without a U in our tests, it told rightly whether a magnet has a net moment or is an antiferromagnet in 124 of 135, missed measured ordered moments by 0.4 μB on average, and gave an order to 9 of 22 that really have none. Its competing phases and elements may have used one too. Put on one zero, their energies agreed within 0.13 meV per atom in nine of ten, but about one magnetic run in fifty ended in another state."}, "notes": ["The moments are spins alone, and a site's is that within a sphere whose radius is about 0.4 of its atom's shortest bond. That holds only a third to three quarters of a 4d or 5d ion's spin.", "A label such as F1 counts that element's sites, in the structure's order."], "caution": "Some of these results are doubtful; see the notes after them.", "values": {"magnetic_order": "ferromagnetic", "kind_of_order_is_decided_in_this_method": true, "net_moment_μB_per_formula_unit": 2.0, "magnetisation_T": 0.17, "site_moments_μB": {"Cu": 0.72, "Ru": 0.66, "F1": 0.08, "F2": 0.06, "F3": 0.05, "F5": 0.04, "F6": 0.07}, "list_of_orders": [{"order": "parallel spins", "energy_meV_per_magnetic_atom": 0}, {"order": "spins opposed in none of the Cu–Ru pairs at 3.22 Å, all of the Cu–Cu pairs at 3.42 Å and none of the Cu–Ru pairs at 3.55 Å", "energy_meV_per_magnetic_atom": 2.0}, {"order": "spins opposed in all of the Cu–Ru pairs at 3.22 Å, none of the Cu–Cu pairs at 3.42 Å and none of the Cu–Ru pairs at 3.55 Å", "energy_meV_per_magnetic_atom": 2.8}, {"order": "Cu opposed to Ru (spins opposed in all of the Cu–Ru pairs at 3.22 Å, none of the Cu–Cu pairs at 3.42 Å and all of the Cu–Ru pairs at 3.55 Å)", "energy_meV_per_magnetic_atom": 10.0}]}, "structure": {"cell": {"a": 10.822, "b": 10.066, "c": 5.642, "beta": 119.44}, "sites": [["Ba", "4a", 0, 0.1818, 0], ["Cu", "4a", 0.1906, 0.404, 0.6244], ["Ru", "4a", 0.3185, 0.1151, 0.8638], ["F", "4a", 0.0132, 0.3105, 0.5169], ["F", "4a", 0.1248, 0.4253, 0.2386], ["F", "4a", 0.1286, 0.0493, 0.7466], ["F", "4a", 0.2608, 0.2852, 0.9731], ["F", "4a", 0.265, 0.1936, 0.5095], ["F", "4a", 0.3749, 0.457, 0.7252], ["F", "4a", 0.3749, 0.0554, 0.2415]], "relaxed_in": "r²SCAN", "starting_structure": "a calculated one from the Open Quantum Materials Database"}, "ground_state": {"method": "r²SCAN", "program": "dft", "energy_above_hull_meV_per_atom": 39}, "notes_on_the_results": {"notes": ["By their coarse meshes of k-points, the list's energies can be several meV off.", "This is the lowest state found from 13 collinear starts. The list's distances and energies, per Cu or Ru atom, are from rougher runs with fewer k-points, on the structure relaxed from parallel spins. With the full k-points, and relaxed only where that promised a gain, the best other state lies 2.0 meV per Cu or Ru atom higher. The list leaves out further states, from +4.7 up.", "Without a U, the gap in r²SCAN of a compound with moments on an open d shell can be several times too narrow.", "The ground state leaves out spin–orbit coupling, which is strong on Ru, and can change or remove the moments, and with them the order and any gap."]}}